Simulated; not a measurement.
{"formula": "CdBeTe2", "space_group": "Cm", "property": "band gap under pressure", "method": {"name": "r²SCAN+rVV10, from cells of slightly less and more volume with the shape and atoms relaxed, at 0 K", "program": "dft", "known_error": "In our tests of r²SCAN on nine mostly stiff crystals without moments, the gap's dE/d ln V was on average 1.0 eV from the measured one and its dE/dP 7 meV per GPa, though a soft crystal's error per GPa can be many times that."}, "notes": ["The slopes leave out spin–orbit coupling, which can change them.", "The remaining notes are on the crystal's structure and ground state.", "The gap in r²SCAN+rVV10 is typically 20 to 30% too narrow, by our tests.", "With spin–orbit coupling a gap in r²SCAN+rVV10 is usually too narrow, so it needn't be nearer the real one than the gap without."], "values": {"gap_slope_with_pressure_meV_per_GPa": null, "gap_slope_with_log_volume_eV": null, "least_direct_gap_slope_with_log_volume_eV": -3.37, "hydrostatic_bulk_modulus_GPa": 50.1}, "structure": {"cell": {"a": 14.109, "b": 4.234, "c": 7.558, "beta": 98.94}, "sites": [["Cd", "2a", 0, 0, 0], ["Cd", "2a", 0.2404, 0, 0.7276], ["Be", "2a", 0.4896, 0, 0.4739], ["Be", "2a", 0.7484, 0, 0.2456], ["Te", "2a", 0.2011, 0, 0.0803], ["Te", "2a", 0.4409, 0, 0.7684], ["Te", "2a", 0.665, 0, 0.5077], ["Te", "2a", 0.9244, 0, 0.3226]], "relaxed_in": "r²SCAN+rVV10", "starting_structure": "a calculated one from the Alexandria database"}, "ground_state": {"method": "r²SCAN+rVV10", "program": "dft", "energy_above_hull_meV_per_atom": 38, "band_gap_eV": 2.1, "band_gap_with_spin_orbit_eV": 1.9, "magnetic_order": "none"}, "notes_on_the_results": {"notes": ["With 2% less and more volume (steps of 0.02 in ln V), and the shape and atoms relaxed, the pressure changes by +1.04 and −0.96 GPa, which is a bulk modulus of 50.1 GPa. Each 1% of volume changes a by 0.34%, b by 0.40% and c by 0.27%, and the angles too.", "The r²SCAN+rVV10 gap changes by +14 meV when squeezed and by −70 meV when stretched. Those make no single slope, as the bottom of the conduction bands moves to another k-point when squeezed. The squeezed side alone gives a dE/d ln V of −0.68 eV and the stretched side −3.52, and neither counts as a result.", "The least direct gap changes by +64 meV when squeezed and by −70 meV when stretched, so its dE/d ln V is −3.37 eV and its dE/dP is 67.2 meV per GPa.", "The remaining notes are on the crystal's structure and ground state.", "Another structure of this formula, one built by analogy in space group I-42d, lies 20 meV per atom below the crystal."]}, "run_times": {"this_property": ["r²SCAN+rVV10 relaxation in a fixed cell, 7 runs (8 atoms, 200 k-points): from 12 s (1 step) to 39 s (4 steps) on 16 vCPUs (AMD EPYC), summing to 2.7 min.", "r²SCAN+rVV10 single point with band energies, 3 runs (8 atoms, 48 k-points, bands at 29 k-points): 16 to 18 s each on 4 vCPUs (AMD EPYC), summing to 50 s.", "Together these used 47 vCPU-minutes."]}}